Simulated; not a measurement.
{"formula": "BaRuO3", "space_group": "P3m1", "property": "effective masses", "method": {"name": "r²SCAN without spin–orbit coupling or phonons, as the bare bands' conductivity masses, averaged over each edge's carriers at 300 K", "program": "The DFT code and BoltzTraP2 26.3.1", "known_error": "We have no test on magnets or on bands as narrow as its holes', whose masses depend strongly on the functional, and whose real carriers often hop as small polarons."}, "notes": ["A carrier's mass is the harmonic mean over directions.", "The distance to the next band is the least at one k-point, among the states within 0.1 eV of the edge.", "The masses are averaged over magnetic domains.", "The moments are held in their order, which a real crystal may have lost at 300 K. Another order, even of nearly the same energy, can halve or double a heavy mass.", "The remaining notes are on the crystal's structure and ground state.", "r²SCAN can choose the wrong magnetic order, or give one to a crystal that really has none."], "caution": "Some of these results are doubtful; see the notes after them.", "values": {"electron_mass_mₑ": 2.4, "electron_masses_by_direction_mₑ": {"in the ab plane": 4.7, "along c": 1.2}, "electron_density_of_states_mass_mₑ": 2.5, "effective_density_of_conduction_states_at_300_K_per_cm3": 1e+20, "distance_to_the_next_conduction_band_of_its_spin_eV": 0.05, "hole_mass_mₑ": 4.2, "hole_masses_by_direction_mₑ": {"in the ab plane": 9.1, "along c": 2.0}, "hole_density_of_states_mass_mₑ": 8.5, "effective_density_of_valence_states_at_300_K_per_cm3": 6.2e+20, "distance_to_the_next_valence_band_of_its_spin_eV": 0.03}, "structure": {"cell": {"a": 5.76, "c": 5.094}, "sites": [["Ba", "1a", 0, 0, 0], ["Ba", "1b", "1/3", "2/3", 0.4937], ["Ru", "1c", "2/3", "1/3", 0.1703], ["Ru", "1c", "2/3", "1/3", 0.6968], ["O", "3d", 0.5068, 0.4932, 0.9312], ["O", "3d", 0.8151, 0.1849, 0.4317]], "relaxed_in": "r²SCAN", "starting_structure": "a calculated one from the Alexandria database"}, "ground_state": {"method": "r²SCAN", "program": "dft", "energy_above_hull_meV_per_atom": 27, "magnetic_order": "antiferromagnetic", "kind_of_order_is_decided_in_this_method": false}, "notes_on_the_results": {"notes": ["The gap of these bands, 0.39 eV, is well under HSE06's, 1.47, but HSE06 can overstate the gaps of such compounds, so either may be the nearer.", "The real crystal may be a metal, without these band edges.", "The magnetic cell is twice as large as the crystal's primitive cell. That folds the bands, so the next band can be the same one, brought from another wavevector.", "The remaining notes are on the crystal's structure and ground state.", "The crystal lies 27 meV per atom above another structure of this formula, one from the Materials Project in space group P6_3/mmc.", "The magnetic order is undecided, since the states that were compared may fill their orbitals differently.", "Without a U, the gap in r²SCAN of a compound with moments on an open d shell can be several times too narrow.", "The ground state leaves out spin–orbit coupling, which is strong on Ru, and can change or remove the moments, and with them the order and any gap."]}, "run_times": {"this_property": ["r²SCAN single point with band energies, 5 runs (20 atoms, 144 k-points, spin-polarised): from 36 s (bands at 55 k-points) to 4.3 min (bands at 320 k-points) on 16 vCPUs, summing to 9.8 min.", "BoltzTraP2, band interpolation and Boltzmann transport (20 atoms, 14 bands, 566 irreducible k-points): 11 s on 4 vCPUs (AMD EPYC).", "Together these used 2.6 vCPU-hours."]}}